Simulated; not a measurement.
{"series": "Capture at the levels of F_C–Mg_Si in 4H-SiC", "what_changes": "the charge", "about": "These values are gathered from the members' own records, and the series may have further members that aren't given here. A pair of members is compared in the methods that have both. The methods disagree on it if two put it in opposite orders, each by more than any stated margin, and it's otherwise too close to tell if one is within that margin. Signs are counted likewise. A percentage is null where the mean size is within the margin. Agreement between methods doesn't show that they're right.", "quantities": [{"quantity": "the level above the valence band, in eV", "methods_and_checks": ["DFT, in supercells of 120 to 224 sites, with the screened hybrid HSE06, r²SCAN with 1/ε∞ of exact exchange (DD-r²SCAN), the middle-range hybrid HISS and plain r²SCAN. Each has its own band edges and its own curves, along the line between the two charges' minima. A small v is a vacancy. HSE06's levels passed their lab check, missing 55 measured ones, mostly in Si, Ge and GaN, by 0.13 eV on average (10% of the gap), while HISS's and r²SCAN's failed it. HSE06's differences within a host missed by 0.14 eV, nearly their own mean size, its only three in oxides were about 0.4 eV too shallow, and no gate oxide or silicon nitride was checked."], "members": [{"member": "(+1/0)", "note": "It lies on the hexagonal site of C and the quasi-cubic site of Si. 0 is never the stable charge. Its own record has further notes.", "HSE06": 1.99, "DD-r²SCAN": 2.06, "HISS": 2.31, "r²SCAN": 1.56}, {"member": "(0/-1)", "note": "It lies on the hexagonal site of Si and the quasi-cubic site of C. 0 is never the stable charge. Its own record has further notes.", "HSE06": 1.8, "DD-r²SCAN": 1.97, "HISS": 2.2, "r²SCAN": 1.43}], "agreement": {"margin": 0.03, "all methods": {"on_each_member's_sign": {"agree": 2, "disagree": 0}, "on_each_pair's_order": {"disagree": 0}}, "DD-r²SCAN against HSE06": {"on_each_member's_sign": {"agree": 2, "disagree": 0}, "on_each_pair's_order": {"disagree": 0}, "mean_difference": 0.12, "mean_absolute_difference_as_percent_of_the_mean_size": 6.3, "mean_absolute_difference_in_changes_between_members_as_percent_of_their_mean_size": 52.6}, "HISS against HSE06": {"on_each_member's_sign": {"agree": 2, "disagree": 0}, "on_each_pair's_order": {"disagree": 0}, "mean_difference": 0.36, "mean_absolute_difference_as_percent_of_the_mean_size": 19.0, "mean_absolute_difference_in_changes_between_members_as_percent_of_their_mean_size": 42.1}, "r²SCAN against HSE06": {"on_each_member's_sign": {"agree": 2, "disagree": 0}, "on_each_pair's_order": {"disagree": 0}, "mean_difference": -0.4, "mean_absolute_difference_as_percent_of_the_mean_size": 21.1, "mean_absolute_difference_in_changes_between_members_as_percent_of_their_mean_size": 31.6}}}, {"quantity": "the mean of the two charges' relaxation energies, in eV", "methods_and_checks": ["DFT, in supercells of 120 to 224 sites, with the screened hybrid HSE06, r²SCAN with 1/ε∞ of exact exchange (DD-r²SCAN), the middle-range hybrid HISS and plain r²SCAN. Each has its own band edges and its own curves, along the line between the two charges' minima. A small v is a vacancy. These missed their lab check: 20 in HSE06, mostly in GaN, were too large by 0.17 eV on average (53% of their mean), as an offset and not a factor, though changes within a host were good to 28%."], "members": [{"member": "(+1/0)", "note": "It lies on the hexagonal site of C and the quasi-cubic site of Si. 0 is never the stable charge. Its own record has further notes.", "HSE06": 0.61, "DD-r²SCAN": 0.69, "HISS": 0.75, "r²SCAN": 0.58}, {"member": "(0/-1)", "note": "It lies on the hexagonal site of Si and the quasi-cubic site of C. 0 is never the stable charge. Its own record has further notes.", "HSE06": 1.05, "DD-r²SCAN": 1.1, "HISS": 1.21, "r²SCAN": 0.96}], "agreement": {"margin": 0.03, "all methods": {"on_each_member's_sign": {"agree": 2, "disagree": 0}, "on_each_pair's_order": {"disagree": 0}}, "DD-r²SCAN against HSE06": {"on_each_member's_sign": {"agree": 2, "disagree": 0}, "on_each_pair's_order": {"disagree": 0}, "mean_difference": 0.065, "mean_absolute_difference_as_percent_of_the_mean_size": 7.8, "mean_absolute_difference_in_changes_between_members_as_percent_of_their_mean_size": 6.8}, "HISS against HSE06": {"on_each_member's_sign": {"agree": 2, "disagree": 0}, "on_each_pair's_order": {"disagree": 0}, "mean_difference": 0.15, "mean_absolute_difference_as_percent_of_the_mean_size": 18.1, "mean_absolute_difference_in_changes_between_members_as_percent_of_their_mean_size": 4.5}, "r²SCAN against HSE06": {"on_each_member's_sign": {"agree": 2, "disagree": 0}, "on_each_pair's_order": {"disagree": 0}, "mean_difference": -0.06, "mean_absolute_difference_as_percent_of_the_mean_size": 7.2, "mean_absolute_difference_in_changes_between_members_as_percent_of_their_mean_size": 13.6}}}, {"quantity": "the classical barrier to capturing a hole, in eV, where the level is in the gap and the curves give one under 2.5", "methods_and_checks": ["DFT, in supercells of 120 to 224 sites, with the screened hybrid HSE06, r²SCAN with 1/ε∞ of exact exchange (DD-r²SCAN), the middle-range hybrid HISS and plain r²SCAN. Each has its own band edges and its own curves, along the line between the two charges' minima. A small v is a vacancy. These missed their lab check: half of 16 in HSE06 were 0.12 to 2.3 eV where the measured activation energy is under 0.09, so a high one doesn't show that the real capture is slow."], "members": [{"member": "(+1/0)", "note": "It lies on the hexagonal site of C and the quasi-cubic site of Si. 0 is never the stable charge. Its own record has further notes."}, {"member": "(0/-1)", "note": "It lies on the hexagonal site of Si and the quasi-cubic site of C. 0 is never the stable charge. Its own record has further notes. HSE06's, DD-r²SCAN's, HISS's and r²SCAN's rest on an extended curve.", "r²SCAN": 0.07}]}]}